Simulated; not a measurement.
{"formula": "Nb5V", "space_group": "C2/m", "property": "magnetic moments under pressure", "method": {"name": "r²SCAN, from cells of slightly less and more volume with the shape and atoms relaxed, at 0 K", "program": "dft", "known_error": "In our tests of r²SCAN on three strongly magnetic metals, the net moment's fall with pressure was within 12% of the measured one in two of them, but three times too small in YFe₂, and in 29 crystals whose d ln m/d ln V was 1 or more, another meta-GGA found no magnetic order in half, and typically differed by a factor of two in the rest."}, "notes": ["The remaining notes are on the crystal's structure and ground state.", "r²SCAN can give a metal moments that are too large, or that the real one lacks, and can choose the wrong order."], "caution": "The crystal's structure or ground state is in some doubt; see the notes after the results.", "structure": {"cell": {"a": 10.305, "b": 3.28, "c": 6.524, "beta": 108.15}, "sites": [["Nb", "2a", 0, 0, 0], ["Nb", "4i", 0.3334, 0, 0.6642], ["Nb", "4i", 0.337, 0, 0.171], ["V", "2c", 0, 0, 0.5]], "relaxed_in": "r²SCAN", "starting_structure": "a calculated one from the Alexandria database"}, "values": {"log_moment_slope_with_log_volume": 3.35, "hydrostatic_bulk_modulus_GPa": 161}, "ground_state": {"method": "r²SCAN", "program": "dft", "energy_above_hull_meV_per_atom": 37, "magnetic_order": "antiferromagnetic"}, "notes_on_the_results": {"notes": ["With 2% less and more volume (steps of 0.02 in ln V), and the shape and atoms relaxed, in the same magnetic order, the pressure changes by +3.34 and −3.11 GPa, which is a bulk modulus of 161 GPa. Each 1% of volume changes a by 0.34%, b by 0.34% and c by 0.32%, and the angles too.", "The integral of the spin density's size, which is 0.43 μB per atom, changes by −6.88% when squeezed and by +6.50% when stretched, so d ln m/d ln V is 3.35.", "The remaining notes are on the crystal's structure and ground state.", "A non-collinear magnetic order, of which none was calculated, is likely to be lower.", "In its magnetic order, a distortion strains the crystal by up to 0.2%, which is averaged out in the structure that is given."]}, "run_times": {"this_property": ["r²SCAN relaxation in a fixed cell, 11 runs (24 atoms, 216 k-points, spin-polarised): from 78 s (1 step) to 5.2 min (3 steps) on 16 vCPUs, summing to 32 min."]}}